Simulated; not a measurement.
{"formula": "YGa2Ge", "space_group": "P4/mmm", "property": "Bader charges", "method": {"name": "r²SCAN, with Bader's analysis of the density", "program": "our DFT code", "known_error": "In our tests on over 100 crystals, our DFT code's and VASP's mean charges of an element differed by 0.01 e in the median, and by about 0.3 e at most, in perchlorates, where our DFT code's match a calculation with all the electrons."}, "notes": ["A Bader charge is not an oxidation state: in a salt it's usually smaller, and in an alloy it also counts how the atoms share the space.", "Our own script averages the atoms' charges, and gives any maximum of the density on a bond between two like atoms of a non-metal or metalloid to those atoms.", "Electrons between the atoms, as in an electride, count as an atom's unless the density has a maximum there."], "values": {"mean_charges_e": {"Y": 1.54, "Ga": -0.36, "Ge": -0.82}, "mean_basin_volumes_Å3": {"Y": 15.0, "Ga": 19.9, "Ge": 22.8}}, "structure": {"cell": {"a": 4.198, "c": 4.411}, "sites": [["Y", "1a", 0, 0, 0], ["Ga", "2e", 0, 0.5, 0.5], ["Ge", "1c", 0.5, 0.5, 0]], "relaxed_in": "r²SCAN", "starting_structure": "a calculated one from the Alexandria database"}, "ground_state": {"method": "r²SCAN", "program": "our DFT code", "energy_above_hull_meV_per_atom": 90, "magnetic_order": "none"}, "run_times": {"this_property": ["Our DFT code, r²SCAN single point with Bader charges (4 atoms, 2,662 k-points): 18 s on 4 vCPUs (AMD EPYC)."]}}